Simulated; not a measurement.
{"formula": "SrCaMnNbO6", "space_group": "I-4m2", "property": "band gap and magnetic moments under pressure", "method": {"name": "r²SCAN+U (U = 1.7 eV on Mn), from cells of slightly less and more volume with the shape and atoms relaxed, at 0 K", "program": "dft", "known_error": "In our tests of r²SCAN on nine mostly stiff crystals without moments, the gap's dE/d ln V was on average 1.0 eV from the measured one and its dE/dP 7 meV per GPa, though a soft crystal's error per GPa can be many times that, and those tests say nothing of a magnet's slopes."}, "notes": ["The remaining notes are on the crystal's structure and ground state.", "In our tests on oxides, the gap in r²SCAN with a U missed measured ones by 0.5 eV on average, and was about as often too wide as too narrow.", "r²SCAN+U can choose the wrong magnetic order, or give one to a crystal that really has none.", "With a U, an order of the d orbitals can distort a crystal far more than it really does."], "caution": "Some of these results are doubtful; see the notes after them.", "values": {"gap_slope_with_pressure_meV_per_GPa": -15.6, "gap_slope_with_log_volume_eV": 2.55, "least_direct_gap_slope_with_log_volume_eV": 2.11, "log_moment_slope_with_log_volume": 0.21, "hydrostatic_bulk_modulus_GPa": 164}, "structure": {"cell": {"a": 5.473, "c": 8.236}, "sites": [["Sr", "2a", 0, 0, 0], ["Ca", "2b", 0, 0, 0.5], ["Mn", "2c", 0, 0.5, 0.25], ["Nb", "2d", 0, 0.5, 0.75], ["O", "4f", 0, 0.5, 0.512], ["O", "8h", 0.2457, 0.7457, 0.25]], "relaxed_in": "r²SCAN+U (U = 1.7 eV on Mn)", "starting_structure": "a calculated one from the Materials Project"}, "ground_state": {"method": "r²SCAN+U", "program": "dft", "energy_above_hull_meV_per_atom": 60, "band_gap_eV": 0.77, "magnetic_order": "antiferromagnetic"}, "notes_on_the_results": {"notes": ["With 2% less and more volume (steps of 0.02 in ln V), and the shape and atoms relaxed, in the same magnetic order, the pressure changes by +3.44 and −3.10 GPa, which is a bulk modulus of 164 GPa. Each 1% of volume changes a by 0.26% and c by 0.48%.", "The r²SCAN+U gap changes by −53 meV when squeezed and by +49 meV when stretched, so dE/d ln V is 2.55 eV and dE/dP is −15.6 meV per GPa.", "The least direct gap changes by −44 meV when squeezed and by +40 meV when stretched, so its dE/d ln V is 2.11 eV and its dE/dP is −12.9 meV per GPa.", "The integral of the spin density's size, which is 0.42 μB per atom, changes by −0.42% when squeezed and by +0.43% when stretched, so d ln m/d ln V is 0.21.", "A small strain leads to a lower energy, so the structure may be unstable, and these results are for it with its symmetry kept.", "The remaining notes are on the crystal's structure and ground state.", "The crystal's relaxation began in space group F-43m with 10 atoms in the primitive cell, and didn't keep that symmetry.", "Another structure of this formula, one from the Materials Project in space group Cm, lies 41 meV per atom below the crystal."]}, "run_times": {"this_property": ["r²SCAN+U relaxation in a fixed cell, 8 runs (20 atoms, 150 k-points, spin-polarised): from 33 s to 80 s (both of those: 3 steps) on 16 vCPUs (AMD EPYC), summing to 6.5 min.", "r²SCAN+U single point with band energies, 3 runs (20 atoms, 150 k-points, spin-polarised): from 23 s to 30 s (both of those: bands at 42 k-points) on 16 vCPUs (AMD EPYC), summing to 80 s.", "Together these used 2.1 vCPU-hours."]}}